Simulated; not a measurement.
{"formula": "WC", "space_group": "P-6m2", "property": "the elastic constants, and the bulk, shear and Young's moduli", "method": {"name": "small strains, starting from the crystal as relaxed in vdW-DF3-opt2", "program": "VASP 6.6.1", "run_in": "vdW-DF3-opt2", "as_run": ["VASP strained the relaxed crystal, in vdW-DF3-opt2."], "in_general": "The cell is strained slightly along each independent direction, its atoms are relaxed, and the elastic constants are read from the stresses, in the ground state's own method and magnetic order. The moduli are Hill's means for a dense polycrystal at 0 K. They say how a perfect crystal gives at first, and nothing of when it yields or breaks. Our DFT code, VASP or ABINIT gives the forces and stresses, and our own scripts fit the constants to them. Outside our DFT code they also relax the atoms, and they correct VASP's stress for its cutoff."}, "notes": ["VASP strained the relaxed crystal, in vdW-DF3-opt2."], "values": {"bulk_modulus_in_GPa": 397, "shear_modulus_in_GPa": 287, "Young's_modulus_in_GPa": 694}, "structure": {"cell": {"a": 2.911, "c": 2.84}, "sites": [["W", "1a", 0, 0, 0], ["C", "1d", "1/3", "2/3", 0.5]], "relaxed_in": "vdW-DF3-opt2", "starting_structure": "a measured one from the Crystallography Open Database"}, "notes_on_the_results": {"notes": ["Elastic constants in GPa (atoms relaxed under strains of about 2%, x along a and y in the plane of a and b): C₁₁ = 715, C₁₂ = 239, C₁₃ = 179, C₃₃ = 962, C₄₄ = 310.", "A polycrystal, by Hill's mean: bulk modulus 397 GPa, shear modulus 287 GPa, Young's modulus 694 GPa, Poisson's ratio 0.21."]}, "run_times": {"this_calculation": ["The learned potential PET-OMat, finite-difference Hessian to precondition DFT's relaxation, 4 runs (2 atoms): 1 to 9 s each on 4 vCPUs (Intel Xeon), summing to 19 s.", "VASP, vdW-DF3-opt2 relaxation in a fixed cell for the elastic constants, 4 runs (2 atoms, 22,736 k-points): from 46 s (1 step) to 16 min (3 steps) on 16 vCPUs (AMD EPYC), summing to 32 min.", "Together these used 8.5 vCPU-hours."]}}